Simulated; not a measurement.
{"title": "Selective deposition: Co(CO)₃(NO) [tricarbonyl(nitrosyl)cobalt] on a layer of the inhibitor SiMe₃(NMe₂) [(dimethylamino)trimethylsilane] on amorphous SiO₂ with 4.1 OH per nm²", "layer": {"each_molecule_binds_by": "SiMe₃(NMe₂) + H* → SiC₃H₉* + C₂H₇N", "molecules_in_the_full_cell": 4, "molecules_per_nm2": 2.8, "note": "The layer is taken as given here, whether or not it would form and last at a process's temperature."}, "notation": "A star marks what is bound to the surface, and an inhibitor's group is written as its formula in square brackets.", "series": [{"series": "Selective deposition: Co(CO)₃(NO) [tricarbonyl(nitrosyl)cobalt] on a layer of SiMe₃(NMe₂) [(dimethylamino)trimethylsilane] on each surface", "what_changes": "the surface"}, {"series": "Selective deposition: each precursor on a layer of SiMe₃(NMe₂) [(dimethylamino)trimethylsilane] on amorphous SiO₂ with 4.1 OH per nm²", "what_changes": "the precursor"}, {"series": "Selective deposition: Co(CO)₃(NO) [tricarbonyl(nitrosyl)cobalt] on a layer of each inhibitor on amorphous SiO₂ with 4.1 OH per nm²", "what_changes": "the inhibitor"}], "method": {"slab": "The slab was cut from a glass that the learned potential PET-MAD-S 1.6 quenched from the melt, and that r²SCAN+rVV10 relaxed to zero stress. Its lower part is held, and the cut bonds there are capped with H or OH. That potential chose which silanols to condense, and annealed the top, and r²SCAN+rVV10 then chose among several forms. Learned potentials proposed the layer's packing. For this record DFT relaxed all but the 34 held atoms of the slab's 149 (Si₃₃C₁₂H₄₄O₆₀), in a periodic cell of 12.05 by 12.04 Å at 91° (1.45 nm²) that is 30 Å high. Those atoms and that height are the full layer's.", "dft": "Plane-wave PAW DFT, with a cutoff of 540 eV (around which the plane waves fade out), the Γ point alone, Gaussian smearing of 0.01 eV and a dipole correction. Each gas is one molecule in a box, at the same cutoff. Structures were converged on r²SCAN+rVV10's own forces, to 0.05 eV/Å, or at worst 0.1, unless a doubt says otherwise, by our optimiser, in which a learned potential only chooses the next point. Each energy is then a single point with a search for lower electronic states, magnetic ones included. The values in HSE06-D3(BJ), optB88-vdW, rev-vdW-DF2 and ωB97M-V are such single points on r²SCAN+rVV10's structures, and not those methods' own minima or saddles.", "search": "The structures were proposed by the potential PET-MAD (PET-MAD-S 1.6, learned from r²SCAN without spin), with D3(BJ) added. For binding, the whole precursor was dropped on the layer from up to 32 starts, and the lowest were briefly annealed with the layer. A reaction's own start counts as bound too, unless the potential's way in to it has a hump that would hinder it. A lower start behind such a hump is noted, or listed as a reaction if it binds by over 1.8 eV. Each search's energies count from the lowest, in DFT, of a few forms of the layer alone, among them any lower one that it had itself made. These reactions were searched, unless a note says otherwise: the sort that is fastest on the clean face and up to two others, at the roomiest places that the layer leaves, and the likeliest of a few sorts of attack on the inhibitor. For each, the precursor was lowered into the layer from up to 32 starts, held with its bonds half made, and annealed. The lowest structures were climbed to saddles, or scanned along those bonds. Where the top was low, the precursor was also drawn back out by stages, to look for a higher point on its way in. DFT then converged the best path's top and its products, but didn't follow the path between them. A saddle has a negative curvature in DFT along the reacting bonds, and may have soft unstable motions besides. Where none was reached, the top is a structure that springs held, without the springs' energy, which can lie above or below the true saddle. Where the way in has a top too, the values are for the one whose free energy at 500 K is estimated to be higher, and each rate takes whichever is higher by its own method and temperature. A second learned potential also annealed some of the best structures, and its structure is used where DFT found that clearly lower. A lower pose or path, or another reaction altogether, may exist.", "states": "All of these are r²SCAN+rVV10's, unless a key names another method. An atom's number is its place in the cell, and a bonded neighbour is any atom within about 1.3 times the sum of the covalent radii, which at a saddle can be a mere contact. Energies count from the surface before the step, with any arriving gas far away. Atoms' moments are Hirshfeld's. A slab's gap and edges are those of the whole thin slab at its k-points, surface states and underside included, so they aren't the material's own. The dipole is the whole cell's, and is positive where its positive end is on top. The room above a site is the mean distance to the inhibitors' nearest heavy atom from points 1.5, 3 and 4.5 Å above it, each counted up to 6 Å. Positions are those of the precursor and the atoms that hold it, with the vacuum along +z.", "rates": "Rates are by transition-state theory, from each named method's energies on r²SCAN+rVV10's structures, with a value for each temperature. The spread is the range of the methods' logarithms. rev-vdW-DF2 and optB88-vdW are close kin, so their agreement shows little. Gases are ideal, with their translation, rigid rotation, symmetry number and spin. Vibrations from the clean face are r²SCAN+rVV10's harmonic ones for the same sort of state without the inhibitor, so they leave out any entropy that crowding takes. Estimated vibrations come from a rule of ours, which turns a gas's rigid motions into soft vibrations and is fitted to calculated ones, so their prefactors are only typical ones. On 919 calculated states, most of them outside that fit, it misses the free energy's thermal part by 12% on average (about 13-fold in a rate at 280 °C), and by far more with bulky ligands, so it's shifted to match a like calculated state where there is one. Every site is taken to cover 0.2 nm², to match the calculated one, to ignore its neighbours and to trap each molecule that strikes it while it's empty. Desorption follows from that by detailed balance. “At once” marks a constant over kT/h, about 10¹³ s⁻¹, where this theory fails and no spread is given. A reaction's rate is how fast an unreacted site is converted for good, if that were its only reaction. A product can fall back until its by-product leaves, or until a further step uses it up, which is assumed to take a second. Only the time that a site spends unreacted is counted, so a rate can exceed that step's. The rate includes the wait for a molecule, so it can't exceed the collisions, and methods that all reach that limit may still differ on the barrier. Tunnelling, other conformers and a weakly bound molecule's free gliding are left out, so the spread isn't the whole error. These are single steps on an ideal face, and not rates of growth."}, "known_errors": ["This method's transition states missed our check against measurements: r²SCAN+rVV10 put 18 of 19, mostly of small molecules on silicon and metals, lower against the gas than experiments do, and was off by 0.38 eV on average (76% of their mean size, or 3.7 decades in a rate at 250 °C), and rev-vdW-DF2 by 0.30 eV (59%). A second check judged r²SCAN+rVV10's mean errors by pass marks that we fixed beforehand. Its measurements are mostly of small molecules, and its desorptions mostly of weakly bound ones, near 200 K. The 55 free-energy barriers to desorption from metals were 22% off, mostly too high, which passes, but is no better than guessing one value for all (rev-vdW-DF2 was 30% off, mostly too low, and misses). Without Au and Ag r²SCAN+rVV10's error is 32%, which would miss. The 31 on bare oxides and graphite were 18% off, which passes (rev-vdW-DF2 was 29% off, and misses). The 20 prefactors of desorption were 1.5 decades off, mostly too high, which only just passes, but is no better than guessing one value for all. The 16 free-energy barriers to a first reaction on metals were 26% off, mostly too low, which misses (rev-vdW-DF2 was 26% off, mostly too low, and misses). The 14 free-energy barriers to a layer's decomposition on metals were 51% off, mostly too high, which misses, and is no better than guessing one value for all (rev-vdW-DF2 was 50% off, and misses). The worst was four times too high, in a perfect layer that left its fragments no free site, and 3 more layers gave no value. The 10 chances that a precursor reacts at a collision were 4.2 decades off, too high in 8, which misses, and is no better than guessing one value for all (rev-vdW-DF2 was 4.0 decades off, too high in 8, and misses). About half of those references are our estimates from the dose that saturates a face, whereas the calculation is for its best site. The 12 chances that H₂ or CH₄ reacts at a collision with a metal were 1.6 decades off, too high in 12, which passes (rev-vdW-DF2 was 1.0 decades off, too high in 10, and passes). The 43 full layers' densities were 27% off, which misses. On metals the outcome was right for 42 of 43 molecules that react on heating, and 18 of 27 that leave whole, which misses. Another 5 of its slowest cases hadn't ended. No rate was checked for a precursor of Mo, Ru or Hf, on a native oxide, or for any precursor on a layer.", "The layer is one packing in a small periodic cell, on an ideal slab, and a missing molecule repeats in every cell. A real layer has a range of gaps, and boundaries and dirt, and can spread aside to make room. A co-reactant can also change it, as by hydrolysing a silane's remaining ligands. So these numbers don't say whether a real film grows. No barrier in a layer has been checked against a measurement.", "Forty cases on layers were searched again, from another seed and with twice the effort. In r²SCAN+rVV10, 76 bound states moved by 0.06 eV on average (5% of the binding), and three were lower by 0.2 to 0.9 eV. 126 reactions' tops moved by 0.15 eV (13% of their mean distance from the gas's level): 12 were lower by 0.2 to 1.3 eV, and 14 higher by 0.2 to 1.0. So the fastest rate at 250 °C moved over a hundredfold on 17 of 75 faces. Both searches share their potentials and their rules for sites, and can miss the same path.", "Outside the rates, energies are electronic ones, extrapolated to no smearing, with no zero-point, thermal or entropy terms and no spin–orbit coupling. They hold for this slab and coverage, and the slab's size wasn't varied for this case.", "These are calculated steps on ideal slabs, and no forecast of whether or where a film grows, even where the methods agree. A rule that we built on such steps called 22 of 50 published cases of selective deposition rightly (44%), where always saying “no selectivity” gets 25.", "The SiO₂ slab isn't in its lowest form. The values here count from the slab as it was prepared, unless they say otherwise."], "doubts": ["This is one patch of 1.5 nm² of one glass, whose sites differ from each other and from other patches'. It has strained small rings, and hollows about 5 Å deep."], "on_the_full_layer": {"the_layer_alone": {"room_above_the_roomiest_site_Å": 3.2, "gap_eV": {"r²SCAN+rVV10": 5.7, "HSE06-D3(BJ)": 6.59}, "band_edges_from_the_vacuum_eV": {"r²SCAN+rVV10": {"highest_filled": -6.93, "lowest_empty": -1.22}, "HSE06-D3(BJ)": {"highest_filled": -7.57, "lowest_empty": -0.97}}, "dipole_e_Å": 0.06}, "binding": {"value": {"quantity": "adsorption energy of the whole precursor, which is negative where it binds", "eV": {"r²SCAN+rVV10": -0.47, "HSE06-D3(BJ)": -0.48, "optB88-vdW": -0.64, "rev-vdW-DF2": -0.37, "ωB97M-V": -0.53}, "agreement": "The slab's 5 methods with dispersion agree on the sign, and span 0.27 eV, or 57% of r²SCAN+rVV10's value."}, "held_by": "no bond or hydrogen bond, going by distances", "shortest_distances_Å": {"its O to the face's Si": 3.44}, "height_of_its_Co_above_the_undisturbed_layer's_highest_heavy_atom_Å": 0.5, "bader_charge_of_the_bound_molecule_e": -0.02, "notes": ["In HSE06-D3(BJ) the atoms' moments differ much from r²SCAN+rVV10's in the bound precursor and the free precursor.", "In ωB97M-V the atoms' moments differ much from r²SCAN+rVV10's in the bound precursor and the free precursor."]}, "reactions": [{"sort": "loss of its CO to the gas", "equation": "Co(CO)₃(NO) → Co(CO)₂(NO)* + CO", "outcome": "DFT converged a saddle, which in the learned potential leads from the whole precursor to the products. On the way in between the inhibitors, the potential found no hump that lay above both its own top of the reaction and a level 1.1 eV under the gas.", "values": [{"quantity": "energy of the saddle, from the layer and the gas apart", "eV": {"r²SCAN+rVV10": 1.24, "HSE06-D3(BJ)": 0.95, "optB88-vdW": 0.9, "rev-vdW-DF2": 1.28, "ωB97M-V": 0.64}, "agreement": "The slab's 5 methods with dispersion agree on the sign, and span 0.64 eV, or 52% of r²SCAN+rVV10's value."}, {"quantity": "barrier, from the bound precursor to the saddle", "eV": {"r²SCAN+rVV10": 1.71, "HSE06-D3(BJ)": 1.43, "optB88-vdW": 1.54, "rev-vdW-DF2": 1.64, "ωB97M-V": 1.17}, "agreement": "The slab's 5 methods with dispersion span 0.54 eV, or 32% of r²SCAN+rVV10's value."}, {"quantity": "that top less the same reaction's on the clean face, each from its own reactants apart, in its own cell and at its own best site, which needn't be the same one", "eV": {"r²SCAN+rVV10": 0.35, "HSE06-D3(BJ)": 0.33, "optB88-vdW": 0.33, "rev-vdW-DF2": 0.36, "ωB97M-V": 0.24}, "agreement": "The slab's 5 methods with dispersion agree on the sign, and span 0.12 eV, or 34% of r²SCAN+rVV10's value."}, {"quantity": "reaction energy with all the products on the surface, from the layer and the gas apart", "eV": {"r²SCAN+rVV10": 1.18, "HSE06-D3(BJ)": 0.96, "optB88-vdW": 0.89, "rev-vdW-DF2": 1.28, "ωB97M-V": 0.6}, "agreement": "The slab's 5 methods with dispersion agree on the sign, and span 0.68 eV, or 58% of r²SCAN+rVV10's value."}, {"quantity": "reaction energy with its last product in the gas, from the layer and the gas apart", "eV": {"r²SCAN+rVV10": 1.3, "HSE06-D3(BJ)": 1.09, "optB88-vdW": 1.05, "rev-vdW-DF2": 1.38, "ωB97M-V": 0.74}, "agreement": "The slab's 5 methods with dispersion agree on the sign, and span 0.64 eV, or 49% of r²SCAN+rVV10's value."}], "notes": ["In HSE06-D3(BJ) the atoms' moments differ much from r²SCAN+rVV10's in the reaction's top, the products on the surface, the surface without what leaves and the free precursor.", "In ωB97M-V the atoms' moments differ much from r²SCAN+rVV10's in the reaction's top, the products on the surface, the surface without what leaves and the free precursor."], "states": [{"state": "the reaction's top", "energy_eV": 1.24, "lengths_Å": {"Co150–O73": 2.74, "Co150–C155": 3.52}, "height_of_its_Co_above_the_undisturbed_layer's_highest_heavy_atom_Å": -0.9, "bonded_neighbours_Å": {"O73": "Si75 1.62, Si67 1.63", "Co150": "N157 1.63, C151 1.76, C153 1.77", "C155": "O156 1.13"}, "bader_charges_e": {"O73": -1.67, "Co150": 0.8, "C155": 1.2}, "gap_eV": {"r²SCAN+rVV10": 2.04, "HSE06-D3(BJ)": 3.2}, "dipole_e_Å": -0.24}, {"state": "the products on the surface", "energy_eV": 1.18, "lengths_Å": {"Co150–O73": 2.26, "Co150–C155": 3.67}, "height_of_its_Co_above_the_undisturbed_layer's_highest_heavy_atom_Å": -1.4, "bonded_neighbours_Å": {"O73": "Si75 1.64, Si67 1.66", "Co150": "N157 1.63, C151 1.75, C153 1.77", "C155": "O156 1.13"}, "bader_charges_e": {"O73": -1.66, "Co150": 0.81, "C155": 1.2}, "gap_eV": {"r²SCAN+rVV10": 2.21, "HSE06-D3(BJ)": 3.33}, "dipole_e_Å": -0.32}, {"state": "the surface without what leaves", "energy_eV": 1.3, "lengths_Å": {"Co150–O73": 2.26}, "height_of_its_Co_above_the_undisturbed_layer's_highest_heavy_atom_Å": -1.4, "bonded_neighbours_Å": {"O73": "Si75 1.64, Si67 1.65", "Co150": "N157 1.63, C151 1.75, C153 1.76"}, "bader_charges_e": {"O73": -1.66, "Co150": 0.81}, "gap_eV": {"r²SCAN+rVV10": 2.25, "HSE06-D3(BJ)": 3.39}, "dipole_e_Å": -0.31}], "positions_Å": {"the reaction's top": "Si67 3.38 10.26 13.95; O73 2.32 9.45 14.89; Si75 1.13 8.49 14.36; Co150 2.63 9.44 17.61; C151 1.16 9.12 18.53; O152 0.34 8.90 19.30; C153 3.26 7.86 17.14; O154 3.71 6.82 16.95; C155 3.95 7.57 20.29; O156 4.61 8.34 20.78; N157 3.63 10.48 18.35; O158 4.34 11.00 19.11"}}], "not_searched": ["No attack on the inhibitor was searched, since none of the usual sorts suits it and this precursor."], "rates": {"celsius": [150, 250, 350], "gas_pressure_Pa": 10, "log10_collisions_with_a_site_per_second": [4.3, 4.2, 4.2], "the_whole_molecule": {"vibrations": "estimated", "entropy_of_adsorption_J_per_mol_K_at_250_C_and_1_bar": -167, "desorption": {"log10_rate_constant_per_second": {"r²SCAN+rVV10": [12.4, "at once", "at once"], "rev-vdW-DF2": ["at once", "at once", "at once"], "optB88-vdW": [10.5, 11.7, 12.5], "HSE06-D3(BJ)": [12.4, "at once", "at once"], "ωB97M-V": [11.7, 12.7, "at once"]}}, "log10_share_of_sites_taken_if_it_did_not_react": {"r²SCAN+rVV10": [-8.2, -9.0, -9.6], "rev-vdW-DF2": [-9.4, -10.1, -10.5], "optB88-vdW": [-6.2, -7.5, -8.3], "HSE06-D3(BJ)": [-8.1, -9.0, -9.6], "ωB97M-V": [-7.4, -8.5, -9.1], "spread": [3.2, 2.6, 2.2]}}, "reactions": [{"equation": "Co(CO)₃(NO) → Co(CO)₂(NO)* + CO", "vibrations": "from the clean face and estimated", "over_its_transition_state_from_the_bound_molecule": {"log10_prefactor_per_second_at_250_C": 13.6, "arrhenius_activation_energy_eV_at_250_C": {"r²SCAN+rVV10": 1.68, "rev-vdW-DF2": 1.61, "optB88-vdW": 1.51, "HSE06-D3(BJ)": 1.4, "ωB97M-V": 1.14}, "log10_rate_constant_per_second": {"r²SCAN+rVV10": [-6.5, -2.7, 0.0], "rev-vdW-DF2": [-5.7, -2.0, 0.5], "optB88-vdW": [-4.4, -1.0, 1.4], "HSE06-D3(BJ)": [-3.1, 0.1, 2.2], "ωB97M-V": [0.0, 2.6, 4.3], "spread": [6.5, 5.3, 4.3]}}, "log10_reverse_rate_constant_per_second": {"r²SCAN+rVV10": [10.8, 10.9, 11.0], "rev-vdW-DF2": [11.5, 11.5, 11.5], "optB88-vdW": [11.4, 11.5, 11.5], "HSE06-D3(BJ)": [11.7, 11.6, 11.6], "ωB97M-V": [11.1, 11.2, 11.2], "spread": [0.9, 0.7, 0.6]}, "desorption_of_its_by_product": {"log10_rate_constant_per_second": {"r²SCAN+rVV10": ["at once", "at once", "at once"], "rev-vdW-DF2": ["at once", "at once", "at once"], "optB88-vdW": [12.9, "at once", "at once"], "HSE06-D3(BJ)": ["at once", "at once", "at once"], "ωB97M-V": ["at once", "at once", "at once"]}}, "log10_chance_that_a_colliding_molecule_reacts_before_it_leaves": {"r²SCAN+rVV10": [-18.9, -15.9, -13.9], "rev-vdW-DF2": [-19.4, -16.3, -14.2], "optB88-vdW": [-14.9, -12.7, -11.2], "HSE06-D3(BJ)": [-15.5, -13.2, -11.6], "ωB97M-V": [-11.8, -10.1, -9.0], "spread": [7.6, 6.2, 5.2]}, "log10_rate_per_site_per_second": {"r²SCAN+rVV10": [-14.6, -11.7, -9.7], "rev-vdW-DF2": [-15.1, -12.1, -10.0], "optB88-vdW": [-10.6, -8.5, -7.0], "HSE06-D3(BJ)": [-11.2, -8.9, -7.4], "ωB97M-V": [-7.5, -5.9, -4.8], "spread": [7.6, 6.2, 5.2]}}]}}, "on_the_layer_with_one_molecule_missing": {"the_layer_alone": {"room_above_the_roomiest_site_Å": 4.3, "gap_eV": {"r²SCAN+rVV10": 5.64, "HSE06-D3(BJ)": 6.53}, "band_edges_from_the_vacuum_eV": {"r²SCAN+rVV10": {"highest_filled": -7.07, "lowest_empty": -1.43}, "HSE06-D3(BJ)": {"highest_filled": -7.71, "lowest_empty": -1.18}}, "dipole_e_Å": -0.1}, "binding": {"value": {"quantity": "adsorption energy of the whole precursor, which is negative where it binds", "eV": {"r²SCAN+rVV10": -0.61, "HSE06-D3(BJ)": -0.55, "optB88-vdW": -0.73, "rev-vdW-DF2": -0.45, "ωB97M-V": -0.62}, "agreement": "The slab's 5 methods with dispersion agree on the sign, and span 0.28 eV, or 46% of r²SCAN+rVV10's value."}, "held_by": "hydrogen bonding of its O to the face's H", "shortest_distances_Å": {"its O to the face's H": 2.28}, "height_of_its_Co_above_the_undisturbed_layer's_highest_heavy_atom_Å": -0.1, "bader_charge_of_the_bound_molecule_e": -0.01, "notes": ["In HSE06-D3(BJ) the atoms' moments differ much from r²SCAN+rVV10's in the bound precursor and the free precursor.", "In ωB97M-V the atoms' moments differ much from r²SCAN+rVV10's in the bound precursor and the free precursor."]}, "reactions": [{"sort": "loss of its CO to the gas", "equation": "Co(CO)₃(NO) → Co(CO)₂(NO)* + CO"}], "not_searched": ["No attack on the inhibitor was searched, since none of the usual sorts suits it and this precursor."], "rates": {"celsius": [150, 250, 350], "gas_pressure_Pa": 10, "log10_collisions_with_a_site_per_second": [4.3, 4.2, 4.2], "the_whole_molecule": {"vibrations": "estimated", "entropy_of_adsorption_J_per_mol_K_at_250_C_and_1_bar": -167, "desorption": {"log10_prefactor_per_second_at_250_C": 16.8, "arrhenius_activation_energy_eV_at_250_C": {"r²SCAN+rVV10": 0.5, "optB88-vdW": 0.62, "HSE06-D3(BJ)": 0.44, "ωB97M-V": 0.51}, "log10_rate_constant_per_second": {"r²SCAN+rVV10": [10.8, 12.0, 12.7], "rev-vdW-DF2": [12.7, "at once", "at once"], "optB88-vdW": [9.4, 10.8, 11.8], "HSE06-D3(BJ)": [11.5, 12.5, "at once"], "ωB97M-V": [10.7, 11.9, 12.6], "spread": [3.3, null, null]}}, "log10_share_of_sites_taken_if_it_did_not_react": {"r²SCAN+rVV10": [-6.5, -7.7, -8.5], "rev-vdW-DF2": [-8.5, -9.3, -9.8], "optB88-vdW": [-5.1, -6.6, -7.6], "HSE06-D3(BJ)": [-7.2, -8.3, -9.0], "ωB97M-V": [-6.4, -7.6, -8.4], "spread": [3.4, 2.7, 2.2]}}, "reactions": [{"equation": "Co(CO)₃(NO) → Co(CO)₂(NO)* + CO"}]}}, "run_times": ["annealing of the layer with the learned potential PET-MAD and D3(BJ), 2 runs (137 to 149 atoms): 374 to 556 s each on 16 vCPUs (AMD EPYC).", "search for the precursor's poses on the layer with the learned potential PET-MAD and D3(BJ), 2 runs (146 to 158 atoms): 688 to 691 s each on 16 vCPUs (AMD EPYC, Intel Xeon).", "search for the precursor's reaction in the layer with the learned potential PET-MAD and D3(BJ), 2 runs (146 to 158 atoms): 2,464 to 2,973 s each on 16 vCPUs (AMD EPYC).", "r²SCAN+rVV10 relaxation of a molecule in the DFT code, with the learned potential PET-MAD choosing the steps, 2 runs (2 to 9 atoms): 14 to 257 s each on 8 vCPUs (AMD EPYC, Intel Xeon).", "r²SCAN+rVV10 single point of a molecule in the DFT code, with a search for lower electronic states, 2 runs (2 to 9 atoms): 18 to 54 s each on 8 vCPUs (AMD EPYC).", "r²SCAN+rVV10 relaxation, with the learned potential PET-MAD choosing the steps, 15 runs (137 to 158 atoms): 31 to 427 s each on 16 vCPUs (AMD EPYC, Intel Xeon).", "anneals by molecular dynamics, and relaxations with a learned potential, and not DFT, 4 runs (146 to 158 atoms): 131 to 192 s each on one shared H100.", "r²SCAN+rVV10 single point, with a search for lower electronic states, 10 runs (137 to 158 atoms): 84 to 497 s each on 16 vCPUs (AMD EPYC, Intel Xeon).", "r²SCAN+rVV10 search for a saddle in the DFT code, with the learned potential PET-MAD choosing the steps, 3 runs (146 to 158 atoms): 198 to 1,182 s each on 16 vCPUs (AMD EPYC, Intel Xeon).", "rev-vdW-DF2 single point, with a search for lower electronic states, 2 runs (137 to 149 atoms): 59 to 65 s each on 16 vCPUs (AMD EPYC).", "optB88-vdW single point, with a search for lower electronic states, 2 runs (137 to 149 atoms): 66 to 127 s each on 16 vCPUs (Intel Xeon).", "HSE06-D3(BJ) single point, with a search for lower electronic states, 2 runs (137 to 149 atoms): 14 to 16 s each on one H200.", "ωB97M-V single point, with a search for lower electronic states, 2 runs (137 to 149 atoms): 24 to 26 s each on one H200.", "rev-vdW-DF2 single point of a molecule in the DFT code, with a search for lower electronic states, 2 runs (2 to 9 atoms): 12 to 37 s each on 8 vCPUs (AMD EPYC).", "optB88-vdW single point of a molecule in the DFT code, with a search for lower electronic states, 2 runs (2 to 9 atoms): 10 to 37 s each on 8 vCPUs (AMD EPYC).", "HSE06-D3(BJ) single point of a molecule in the DFT code, with a search for lower electronic states (9 atoms): 78 s on 16 vCPUs (AMD EPYC).", "ωB97M-V single point of a molecule in the DFT code, with a search for lower electronic states (9 atoms): 125 s on 16 vCPUs (AMD EPYC).", "HSE06-D3(BJ) single point of a molecule in the DFT code, with a search for lower electronic states (2 atoms): 11 s on 8 vCPUs (AMD EPYC).", "ωB97M-V single point of a molecule in the DFT code, with a search for lower electronic states (2 atoms): 28 s on 8 vCPUs (AMD EPYC).", "rev-vdW-DF2 single points on 4 structures in the DFT code, with a search for lower electronic states, 2 runs (146 to 158 atoms): 434 to 552 s each on 16 vCPUs (AMD EPYC).", "optB88-vdW single points on 4 structures in the DFT code, with a search for lower electronic states, 2 runs (146 to 158 atoms): 465 to 976 s each on 16 vCPUs (AMD EPYC, Intel Xeon).", "HSE06-D3(BJ) single points on 4 structures in the DFT code, with a search for lower electronic states, 2 runs (146 to 158 atoms): 1,685 to 5,001 s each on 16 vCPUs (AMD EPYC, Intel Xeon).", "a run of the DFT code that needed more memory, 2 runs (146 to 158 atoms): 2,103 to 3,374 s each on 16 vCPUs (AMD EPYC).", "ωB97M-V single points on 4 structures in the DFT code, with a search for lower electronic states, 2 runs (146 to 158 atoms): 4,709 to 9,333 s each on 32 vCPUs (AMD EPYC, Intel Xeon)."]}